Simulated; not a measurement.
{"formula": "Cs3TlHg2Br8", "space_group": "P-3m1", "property": "relaxed structure and formation energy", "method": {"name": "r²SCAN+rVV10", "program": "our DFT code"}, "notes": ["A learned potential took the relaxation's first steps, and DFT finished it. No distortion of lower symmetry was looked for, except any that an order of spins or orbitals brings, so the crystal may be unstable against one.", "The values with spin–orbit coupling rest on a further run, with no atom moved. All the others leave it out. In our tests on six compounds, our DFT code and VASP differed by 0.01 eV per atom on average in the coupling's effect on the formation energy.", "The hull is built from a list of measured and predicted phases of these elements, in the same method. Most of those were relaxed by a learned potential and then loosely by DFT, which in a few left the potential's cell as it was.", "Without spin–orbit coupling, which lowers free atoms of Tl, Pb, Bi and Po, the cohesive energy is too high.", "A label such as Cs1 counts that element's sites, in the structure's order.", "The formation energy is relative to bcc Cs, hcp Tl, solid Hg and solid Br₂.", "Our list of phases has no other structure of this formula, so none was compared.", "Without spin–orbit coupling, the gap in r²SCAN+rVV10 of a halide of Tl or Pb is typically about 10% too narrow."], "values": {"formation_energy_eV_per_atom": -1.226, "energy_above_hull_meV_per_atom": 55, "cohesive_energy_eV_per_atom": 2.51, "band_gap_eV": 2.0, "gap_is_direct": false, "least_direct_gap_eV": 2.51, "density_g_per_cm3": 4.84, "volume_Å3_per_atom": 40.25, "magnetic_order": "none", "formation_energy_with_spin_orbit_eV_per_atom": -1.214, "band_gap_with_spin_orbit_eV": 1.93, "least_direct_gap_with_spin_orbit_eV": 2.45, "dimensions_of_bonding": 3, "is_polar": false, "nearest_neighbours_Å": {"Hg–Br": 2.52, "Tl–Br": 3.08, "Cs–Br": 3.44}, "neighbours": {"Cs1": "6 Br at 3.86 Å", "Cs2": "10 Br (1 at 3.44, 3 at 3.82 and 6 at 4.11 Å)", "Tl": "6 Br at 3.08 Å [TlBr₆ octahedron, angles 80 to 100°]", "Hg": "4 Br (1 at 2.52 and 3 at 2.67 Å) [HgBr₄ tetrahedron, angles 96 to 121°]", "Br1": "1 Hg at 2.52 Å and 1 Cs at 3.44 Å", "Br2": "1 Hg at 2.67 Å, 1 Tl at 3.08 Å (Hg–Br–Tl 169°) and 4 Cs (1 at 3.82, 1 at 3.86 and 2 at 4.11 Å)"}, "lowest_mixture_of_other_formulas": [{"formula": "Cs7Hg3Br13", "space_group": "I4/mcm", "share_of_atoms": 0.513, "formation_energy_eV_per_atom": -1.494, "structure_is_by_analogy": true}, {"formula": "CsHgBr3", "space_group": "C2/c", "share_of_atoms": 0.29, "formation_energy_eV_per_atom": -1.186, "structure_is_from": "the Materials Project"}, {"formula": "Tl4HgBr6", "space_group": "P4/mnc", "share_of_atoms": 0.196, "formation_energy_eV_per_atom": -0.865, "structure_is_from": "the Materials Project"}], "energy_above_that_mixture_meV_per_atom": 55}, "structure": {"cell": {"a": 7.917, "c": 10.379}, "sites": [["Cs", "1a", 0, 0, 0], ["Cs", "2d", "1/3", "2/3", 0.4056], ["Tl", "1b", 0, 0, 0.5], ["Hg", "2d", "1/3", "2/3", 0.8316], ["Br", "2d", "1/3", "2/3", 0.0742], ["Br", "6i", 0.1663, 0.8337, 0.7]], "relaxed_in": "r²SCAN+rVV10", "before_relaxation": {"source": "a calculated one from the Alexandria database", "space_group": "P-3m1", "cell": {"a": 8.378, "c": 10.433}, "sites": [["Cs", "1a", 0, 0, 0], ["Cs", "2d", "1/3", "2/3", 0.3981], ["Tl", "1b", 0, 0, 0.5], ["Hg", "2d", "1/3", "2/3", 0.8163], ["Br", "2d", "1/3", "2/3", 0.062], ["Br", "6i", 0.1688, 0.8312, 0.6931]]}}, "notes_on_the_results": {"notes": ["Through its 6 Br, Tl shares corners with 6 Hg. Through its 4 Br, Hg shares corners with 3 Tl. That count leaves out Cs.", "No moments survive from a start with parallel spins.", "The band gap is indirect, from K to A. The least direct gap lies at M."], "on_the_method": {"known_error": "On compounds with a large volume per atom in our tests, it missed measured formation enthalpies by 0.06 eV per atom and volumes by 1.7% on average. Its competing phases and elements may have used any of our builds. Put on one zero, their energies agreed within 0.13 meV per atom in nine of ten, but about one magnetic run in fifty ended in another state."}}, "run_times": {"relaxation_and_ground_state": ["The learned potential PET-MAD, first guess at the structure, which DFT may not use (14 atoms): 14 s on 4 vCPUs (AMD EPYC).", "Our DFT code, r²SCAN+rVV10 single point, 2 runs (14 atoms, 18 k-points): 10 s and 26 s (spin-polarised) on 4 vCPUs (Intel Xeon).", "Our DFT code, r²SCAN+rVV10 relaxation, 2 runs (14 atoms): 10 s (18 k-points, 7 steps) and 10 s (100 k-points, 2 steps) on 16 vCPUs.", "Our DFT code, r²SCAN+rVV10 single point with band energies, 3 runs (14 atoms, 18 k-points): from 7 s (bands at 26 k-points) to 10 s (bands at 30 k-points) on 16 vCPUs (Intel Xeon), summing to 25 s.", "Our DFT code, r²SCAN+rVV10+SOC single point with band energies (14 atoms, 18 k-points, bands at 9 k-points): 13 s on 16 vCPUs (Intel Xeon).", "Together these used 19 vCPU-minutes."]}}